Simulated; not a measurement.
{"subject": "Segregation of C as an interstitial to the metastable form of the coincidence interface of NiAl(110) with N-terminated wurtzite AlN(000-1)", "series": ["Guests as interstitials at the metastable form of the coincidence interface of NiAl(110) with N-terminated wurtzite AlN(000-1), in which the guest changes", "C as an interstitial at the interfaces of NiAl (CsCl type), in which the other material or the faces that meet changes"], "method": "Plane-wave PAW r²SCAN, at a cutoff of 510 eV, with no spin–orbit coupling, zero-point energy or entropy. The periodic cell has 196 sites and one guest for every 0.93 nm² of the interface, 8.1 Å from its images. Its size is fixed, and its second interface, whose atoms are held, is 14.2 Å away across the NiAl. The learned potential PET-MAD proposed forms at the interface from 66 starts. r²SCAN relaxed 6 of those forms, mostly the likeliest to be lowest. The perfect crystal, in a cell of 128 sites, was searched likewise. The potential also started the guest on the host's sites, with that atom pushed into a hole or onto the face, and in further holes. Forms that DFT found lower from those are included. Throughout, the perfect crystal included, the guest is an added atom. It may prefer another sort of site, which isn't compared here. A guest beside a vacancy wasn't tried, and a large one may lie lower there. Nor was it tried on the sites of the AlN or inside that, where it may lie lower. Relaxations ran to 0.015 eV/Å, looser than the program's default, on 4 k-points with a Gaussian smearing of 0.25 eV. Each energy is a single point on 26 k-points, at a smearing of 0.15 eV, with a search for lower electronic states, extrapolated to no smearing. In those the program solves a few k-points and interpolates to the rest, which isn't its default, and the search's trials take a coarser mesh. The other cells' meshes are about as dense. The other methods are such single points on r²SCAN's lowest structures, scaled to their own volume of NiAl: PBEsol (480 eV, lengths × 0.9993) and RPBE (480 eV, lengths × 1.0186). Neighbours are an element's atoms up to 1.25 times as far as its nearest. A segregation energy is a form's energy less that of the guest's lowest form in the perfect crystal, so a negative one means that the interface binds it. Whether the guest would dissolve or precipitate isn't tested.", "known_errors": "In our tests on 6 cases at interfaces, twice the area moved the lowest segregation energy by 0.04 eV on average (8% of the mean size, and at most 0.11 eV), and the change in the work of separation by 0.07 eV on average (8% of the mean size, and at most 0.18 eV). Harder searches on other potentials found a form over 0.05 eV lower, in the bulk or at the interface, in none of 20 random cases, and on the faces in 4 of 20. None of those tests had a compound wire or SiO2. An added guest in a conducting compound has many forms. ", "lab_check": "Too few measurements could be compared to pass or fail our segregation energies at interfaces. Against the only one, a loosely measured enthalpy at Al's interface with Al₂O₃, r²SCAN bound the guest too weakly, by 57% of the measured size.", "clean_interface": {"method": "r²SCAN", "surface_cells_of_wire_and_partner": [8, 11], "angle_between_their_shortest_lattice_vectors_deg": 12.4, "wire_strain_percent": 0, "partner_principal_strains_percent": [3.7, -2.7], "wire_thickness_A": 14.2, "partner_thickness_A": 10.2, "wire_atoms_in_a_full_layer": 16, "wire_atoms_added_at_the_interface": -4, "wires_outer_layers": [{"atoms": 12, "spacing_from_the_partners_first_layer_A": 1.83}], "pairs_across_the_interface": {"Al-Al": {"shortest_A": 2.63, "within_2.9_A": {"pairs_per_nm2": 5.4, "mean_A": 2.78}}, "Al-N": {"shortest_A": 1.88, "within_2.3_A": {"pairs_per_nm2": 7.5, "mean_A": 1.98}}, "Ni-Al": {"shortest_A": 2.69, "within_2.94_A": {"pairs_per_nm2": 6.5, "mean_A": 2.8}}, "Ni-N": {"shortest_A": 1.95, "within_2.34_A": {"pairs_per_nm2": 6.5, "mean_A": 2.01}}}, "work_of_separation_J_m2": 3.93, "parted_face": "The faces keep the interface's own arrangement or number of atoms, so they aren't both perfect.", "work_of_adhesion_against_a_perfect_face_J_m2": 3.37, "work_of_parting_one_layer_within_the_wire_J_m2": 3.3, "found_by": "learned potentials' searches over translations and the number of the wire's formula units, with the lowest forms relaxed in r²SCAN. The orientation and termination were chosen, and the interface was kept sharp.", "antisites": "The clean interface already has Ni near a site of the crystal's Al (0.9 Å from the plane). Sites here are named by their atoms in the clean cell. So a guest or vacancy in such an atom's place is really on the other sublattice, and its binding includes that antisite's removal, while the other element in its place restores the crystal's order."}, "doubts": ["Some of these results are doubtful; see the notes after them."], "in_the_perfect_crystal": [{"form": "interstitial", "r²SCAN": {"nearest_site_of_the_clean_cell_A": 1.43, "guest_to_neighbours_A": {"Al": [1.85, 1.85], "Ni": [1.95, 1.95, 1.95, 1.95]}, "guest_Voronoi_volume_A3": 7.1, "largest_move_of_the_host_A": 0.42, "guest_Bader_charge_e": -1.99}}, {"form": "interstitial", "r²SCAN": {"nearest_site_of_the_clean_cell_A": 1.43, "guest_to_neighbours_A": {"Ni": [1.8, 1.8], "Al": [2.04, 2.04, 2.04, 2.04]}, "guest_Voronoi_volume_A3": 7.5, "largest_move_of_the_host_A": 0.37, "guest_Bader_charge_e": -2.45, "above_the_lowest_eV": 0.06}}], "at_the_interface": [{"form": "interstitial, 1.6 Å from the plane", "such_places_per_nm2": 1.08, "r²SCAN": {"nearest_site_of_the_clean_cell_A": 1.37, "guest_to_neighbours_A": {"Ni": [1.79, 1.83, 1.89, 1.95], "Al": [2.08]}, "guest_Voronoi_volume_A3": 9.5, "largest_move_of_the_host_A": 0.62, "guest_Bader_charge_e": -1.19, "segregation_energy_eV": -2.2}}, {"form": "interstitial, 1.5 Å from the plane", "such_places_per_nm2": 1.08, "r²SCAN": {"nearest_site_of_the_clean_cell_A": 1.84, "guest_to_neighbours_A": {"Ni": [1.9, 1.97, 1.97], "Al": [2.05, 2.06, 2.17]}, "guest_Voronoi_volume_A3": 8.5, "largest_move_of_the_host_A": 1.32, "guest_Bader_charge_e": -2.05, "segregation_energy_eV": -1.91}}, {"form": "interstitial, 1.5 Å from the plane", "such_places_per_nm2": 1.08, "r²SCAN": {"nearest_site_of_the_clean_cell_A": 1.92, "guest_to_neighbours_A": {"Ni": [1.89, 2.01], "Al": [2.03, 2.03, 2.1, 2.11]}, "guest_Voronoi_volume_A3": 9.0, "largest_move_of_the_host_A": 0.64, "guest_Bader_charge_e": -2.42, "segregation_energy_eV": -1.65}}, {"form": "interstitial, 1.5 Å from the plane", "such_places_per_nm2": 1.08, "r²SCAN": {"nearest_site_of_the_clean_cell_A": 1.81, "guest_to_neighbours_A": {"Ni": [1.87, 2.07, 2.09], "Al": [2.08, 2.1, 2.24, 2.3]}, "guest_Voronoi_volume_A3": 9.0, "largest_move_of_the_host_A": 0.42, "guest_Bader_charge_e": -2.02, "segregation_energy_eV": -1.62}}, {"form": "interstitial, 1.7 Å from the plane", "such_places_per_nm2": 1.08, "r²SCAN": {"nearest_site_of_the_clean_cell_A": 1.88, "guest_to_neighbours_A": {"Ni": [1.97, 2.16, 2.18], "Al": [2.0, 2.02, 2.07]}, "guest_Voronoi_volume_A3": 10.2, "largest_move_of_the_host_A": 0.77, "guest_Bader_charge_e": -2.12, "segregation_energy_eV": -1.42}}], "lowest_form": {"segregation_energy_eV": {"r²SCAN": -2.2, "PBEsol": -2.03, "RPBE": -1.87}, "agreement": "The methods agree on the sign. In r²SCAN, PBEsol and RPBE the interface binds the guest. They span 0.33 eV, or 15% of the largest."}, "cohesion": {"method": "The cell is parted between its two materials by 13 Å of vacuum, with a dipole correction, and relaxed. The change in the work of separation is the guest's energy on the faces less that in its lowest form at the interface (Rice and Wang's measure), so a positive one strengthens it and a negative one embrittles it. This is ideal brittle parting, with no plasticity, and it matters only as far as the guest gathers there. r²SCAN relaxed 16 of the potential's forms on the faces. The two materials stay joined at the cell's second interface.", "lab_check": "This sort missed its lab check, of the sign of a guest's effect on adhesion. With the guest in the lowest form that counted on either face, r²SCAN (in some cases r²SCAN+rVV10) had the right sign in 12 of 13 cases where it lowers a measured adhesion, and in 6 of 11 where it raises one (3 of 11 before we found values on oxides' faces unsound, and stopped counting them). With the guest kept on the wire's face those were 9 of 13 and 9 of 11. Most of the measurements are loose, and a bare face can be far more reactive than a real one.", "doubts": ["Some of these results are doubtful; see the notes after them."], "with_the_guest_on_the_face_of_the_wire": {"form": "added, 0.9 Å beneath the outermost plane of the face of NiAl, though open to the vacuum, with an atom or more of the host on another's site", "r²SCAN": {"site_without_the_guest": {"neighbours": "5 Al at a mean 2.72 Å and 7 Ni at a mean 2.47 Å", "Voronoi_volume_A3": 12.5}, "guest_to_the_pushed_atom_A": 1.87, "guest_off_that_site_A": 1.58, "guest_to_neighbours_A": {"Ni": [1.86, 1.87, 1.88, 1.91, 1.93]}, "largest_move_of_the_host_but_for_the_pushed_atom_A": 2.19, "guest_Bader_charge_e": -0.83, "change_in_work_function_eV": 0.03, "segregation_energy_eV": -2.62}, "change_in_work_of_separation_eV_per_guest": {"r²SCAN": -0.42, "PBEsol": -0.48, "RPBE": -0.4}, "at_this_coverage": {"r²SCAN": {"J_m2": -0.07, "percent_of_the_clean_work": -1.8}}, "agreement": "The methods agree on the sign. In r²SCAN, PBEsol and RPBE it lowers the work of this parting, which isn't the easiest. They span 0.08 eV, or 17% of the largest."}, "with_the_guest_on_the_face_of_the_other_material": {"form": "added, 0.3 Å beyond the outermost plane of the face of AlN", "r²SCAN": {"guest_to_neighbours_A": {"N": [1.35, 1.4, 1.42]}, "largest_move_of_the_host_A": 0.82, "guest_Bader_charge_e": 1.22, "change_in_work_function_eV": 0.43, "segregation_energy_eV": -4.66}, "change_in_work_of_separation_eV_per_guest": {"r²SCAN": -2.46, "PBEsol": -3.48, "RPBE": -2.82}, "at_this_coverage": {"r²SCAN": {"J_m2": -0.42, "percent_of_the_clean_work": -10.8}}, "agreement": "The methods agree on the sign. In r²SCAN, PBEsol and RPBE it lowers the work of separation of the interface. They span 1.02 eV, or 29% of the largest."}, "notes_on_the_results": {"doubts": ["Relaxed again without the guest, the host of the form on the NiAl ends in another form, 0.20 eV below the clean parted cell in r²SCAN. The guest's energies there count from that host. If it takes that form only once the guest has gone, they're too high by as much.", "In r²SCAN, PBEsol and RPBE, on the faces, the cell without the guest is magnetic, and the guest can change its moments.", "The clean NiAl parts more easily within itself, so this isn't where the joint would break, and its own atoms may also gain by staying on the other face.", "So its faces are metastable, and the value of a guest that disturbs them is unsure by up to about 0.6 eV."]}}, "structure": {"about": "The lowest form at the interface, relaxed in r²SCAN, in Å, from the guest outwards. The interface is normal to z.", "cell": [[0.0, 8.099, 0.0], [-11.454, 0.0, 0.0], [0.189, -0.338, 24.454]], "atoms": "C 0.00 0.00 0.00; Ni -0.49 1.57 0.72; Ni 1.32 -1.06 0.70; Ni -1.27 0.46 -1.32; Ni 1.45 0.60 -1.17; Al 0.06 -1.64 -1.27; Al -2.55 0.27 0.78; N 0.79 -1.09 2.61; Al 0.14 2.65 -1.30; Al 2.97 0.70 0.79; Al -0.58 0.12 3.10; N -0.27 1.90 2.59; Al 0.13 0.51 -3.32; Al -2.73 -1.59 -1.28; Al 2.88 -1.46 -1.24; N -2.38 -0.27 2.59; Al -2.62 2.47 -1.22; Ni -1.33 -1.50 -3.27; Ni 1.55 -1.53 -3.30; N 2.85 1.13 2.62; Ni 1.49 -3.50 -1.44; Ni -1.30 -3.58 -1.46; Al 2.94 2.57 -1.22; Al 2.51 -0.65 3.19; Al 1.47 2.35 3.06; Al 0.39 -2.84 3.00; Al -2.20 -3.53 0.69; Ni -4.09 0.43 -1.08; Al -2.78 0.50 -3.26; Al 2.41 -3.52 0.69; N -1.42 -3.30 2.43; Ni -1.33 2.53 -3.30; Al 2.99 0.52 -3.21; Ni 1.58 2.52 -3.28; Ni 4.12 -1.61 0.73; Ni -4.13 -1.71 0.64; Ni 4.42 0.55 -1.10; Al -2.73 -2.06 3.09; Al -1.67 3.05 3.12; Ni -3.90 2.54 0.72; Al 0.11 -3.55 -3.41; Al -3.75 0.89 3.24; N 1.88 -3.99 2.46; N -3.43 2.61 2.64; N -0.61 0.09 5.02; N 3.92 -1.79 2.70; Ni 4.51 2.62 0.63; Ni -1.34 0.53 -5.27; Al 0.10 -1.50 -5.31; Ni 1.59 0.50 -5.26; Ni -4.23 -1.52 -3.22; Ni -4.07 -3.63 -1.12; Al -2.79 -3.54 -3.31; Al -5.55 0.46 0.83; Ni 4.29 -3.51 -1.13; Ni 4.41 -1.51 -3.20; Al 3.01 -3.54 -3.29; N 1.47 2.32 4.99; N 2.52 -0.64 5.08; Al 0.76 -1.11 5.58; N 0.41 -2.87 4.96; N -4.51 -2.56 2.54; Al 4.60 1.64 3.16; Ni -4.18 2.55 -3.25; Al 0.13 2.54 -5.31; Al -0.27 1.86 5.58; Al 3.58 -3.54 3.19; Al -5.67 -1.55 -1.16; Ni 4.44 2.54 -3.20; N -2.70 -2.10 5.00; Al -2.34 -0.35 5.62; N -1.66 3.05 5.03; N -5.48 0.43 2.71; Al -2.77 -1.50 -5.29; Al -5.51 2.53 -1.20; Al 3.00 -1.51 -5.27; N -3.73 0.84 5.11; Al 2.84 1.13 5.61; Al -5.60 0.51 -3.18; Al -2.77 2.54 -5.30; N 4.98 3.41 2.53; Ni -1.35 -3.53 -5.34; Al 3.00 2.54 -5.28; Ni 1.58 -3.53 -5.34; Al 5.63 -1.33 3.20; Al -1.31 -3.30 5.59; Al -5.68 -3.49 0.93; Ni -4.21 0.53 -5.27; Al -4.73 3.78 3.24; Ni 4.43 0.51 -5.25; N 4.59 1.60 5.07; Al 3.89 -1.82 5.64; Al -3.38 2.61 5.66; Al 1.79 -4.03 5.60; N 3.56 -3.58 5.07; Al 0.12 0.53 -7.27; Al -5.62 -3.54 -3.18; Ni -1.32 -1.50 -7.33; Ni 1.55 -1.49 -7.30; N 0.76 -1.08 7.50; Al -4.43 -2.54 5.65; Ni -4.21 -3.53 -5.30; N -0.29 1.88 7.49; N 5.65 -1.37 5.10; Ni 4.44 -3.53 -5.29; Al -2.76 0.52 -7.29; Al -5.61 -1.50 -5.26; Ni -1.31 2.55 -7.31; Al -5.48 0.40 5.65; N -2.34 -0.34 7.52; Al 2.99 0.53 -7.28; Ni 1.57 2.56 -7.34; N -4.78 3.79 5.10; N 2.83 1.15 7.51; Al -5.63 2.54 -5.27; Al -0.60 0.12 8.10; Al 0.12 -3.52 -7.32; Al 4.93 3.35 5.67; N -1.32 -3.28 7.49; Al 2.50 -0.62 8.10; Al 1.45 2.33 8.06; Al 0.42 -2.83 8.08; Ni -4.19 -1.50 -7.33; Al -2.76 -3.52 -7.32; Al 2.99 -3.52 -7.31; Ni 4.41 -1.50 -7.29; N 3.88 -1.80 7.54; N -3.40 2.63 7.55; N 1.80 -4.01 7.50; Al -2.69 -2.10 8.08; Ni -4.20 2.55 -7.31; Al -1.65 3.07 8.12; Ni 4.40 2.56 -7.34; Al -3.72 0.86 8.10; N -4.44 -2.54 7.53; Al -5.62 0.53 -7.30; N -5.48 0.41 7.55; Ni -1.29 0.53 -9.27; Ni 1.54 0.52 -9.26; Al 4.58 1.60 8.08; Al 0.10 -1.50 -9.37; Al 3.54 -3.55 8.12; N 4.93 3.37 7.56; Al 0.15 2.56 -9.37; Al -5.62 -3.52 -7.31; Al -2.74 -1.50 -9.37; Al 2.96 -1.48 -9.33; Al 5.62 -1.36 8.10; N -0.58 0.09 10.02; Al -2.74 2.56 -9.33; Ni -1.30 -3.54 -9.32; Ni 1.55 -3.49 -9.33; Al -4.77 3.81 8.15; Al 2.96 2.57 -9.41; Ni -4.17 0.54 -9.29; Ni 4.38 0.55 -9.30; N 1.45 2.30 9.95; N 2.51 -0.63 10.02; N 0.44 -2.87 9.97; N -2.70 -2.14 9.95; N -1.65 3.05 10.03; N -3.71 0.82 10.00; Al 0.78 -1.15 10.66; Ni -4.19 -3.52 -9.30; Al -0.27 1.86 10.67; Al -2.33 -0.42 10.57; Ni 4.39 -3.49 -9.30; Al 2.83 1.15 10.57; Al -5.62 -1.48 -9.34; N 4.58 1.57 9.97; Al -1.31 -3.27 10.60; N 3.55 -3.59 10.03; Al -5.64 2.57 -9.36; Al 0.12 0.54 -11.30; Al 1.80 -4.07 10.56; Al -3.38 2.56 10.70; Al 3.88 -1.82 10.69; N 5.62 -1.38 10.00; Ni 1.50 -1.47 -11.37; Al -2.74 0.55 -11.26; Al 2.96 0.54 -11.29; Ni -1.26 2.54 -11.34; Ni -1.33 -1.52 -11.52; N -4.77 3.78 10.06; Al -4.44 -2.53 10.65; Al -5.48 0.39 10.50; Al 0.11 -3.51 -11.34; Ni 1.57 2.59 -11.60; Al 4.92 3.30 10.62; Al -2.77 -3.52 -11.31; Ni 4.35 -1.46 -11.32; Ni -4.20 -1.49 -11.39; Al 3.00 -3.48 -11.36; Ni -4.15 2.58 -11.31; Ni 4.41 2.59 -11.48; Al -5.61 0.55 -11.24; Al -5.62 -3.49 -11.32"}, "notes_on_the_results": {"doubts": ["The clean interface is only metastable. "]}, "run_times": ["relaxations with the learned potential PET-MAD, which propose the guest's sites, 4 runs (128 to 196 atoms): 215 to 1,039 s each on 16 vCPUs (AMD EPYC).", "r²SCAN relaxation, 15 runs (128 to 197 atoms): 128 to 531 s each on 8 vCPUs (AMD EPYC).", "r²SCAN single point, with a search for lower electronic states, in the DFT code, 2 runs (128 to 196 atoms): 36 to 162 s each on one H200.", "r²SCAN single point, with a search for lower electronic states, in the DFT code, 8 runs (129 to 197 atoms): 367 to 2,532 s each on 16 vCPUs (AMD EPYC, Intel Xeon).", "PBEsol stresses of the perfect crystal, for its lattice, in the DFT code (2 atoms): 5 s on 16 vCPUs (AMD EPYC).", "PBEsol single point, with a search for lower electronic states, in the DFT code, 2 runs (129 to 197 atoms): 141 to 871 s each on 16 vCPUs (Intel Xeon, Intel Xeon Platinum 8375C).", "PBEsol single point, with a search for lower electronic states, in the DFT code, 3 runs (128 to 196 atoms): 19 to 79 s each on one H200.", "RPBE stresses of the perfect crystal, for its lattice, in the DFT code (2 atoms): 7 s on 16 vCPUs (AMD EPYC).", "RPBE single point, with a search for lower electronic states, in the DFT code, 2 runs (129 to 197 atoms): 112 to 316 s each on 16 vCPUs (AMD EPYC, AMD EPYC 9R45).", "RPBE single point, with a search for lower electronic states, in the DFT code, 5 runs (128 to 197 atoms): 23 to 109 s each on one H100.", "RPBE single point, with a search for lower electronic states, in the DFT code, 2 runs (196 atoms): 23 to 96 s each on one H200.", "r²SCAN relaxation (196 atoms): 29 s on one H200.", "r²SCAN relaxation, 23 runs (196 to 197 atoms): 484 to 5,551 s each on 16 vCPUs (AMD EPYC, AMD EPYC 9R45, Intel Xeon, Intel Xeon 6975P-C, Intel Xeon Platinum 8375C).", "r²SCAN relaxation, 5 runs (196 to 197 atoms): 34 to 69 s each on one H100.", "r²SCAN single point, with a search for lower electronic states, in the DFT code, 2 runs (197 atoms): 3,291 to 5,297 s each on 32 vCPUs (AMD EPYC 9755, Intel Xeon).", "r²SCAN single point, with a search for lower electronic states, in the DFT code, 2 runs (196 to 197 atoms): 155 to 165 s each on one H100.", "PBEsol single point, with a search for lower electronic states, in the DFT code, 4 runs (196 to 197 atoms): 88 to 97 s each on one H100."]}